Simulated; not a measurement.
{"material": "monolayer Bi₂Se₃ on TaS₂", "family": "contacts to monolayer semiconductors", "design": {"channel": "Bi2Se3", "contact": "TaS2", "face": null}, "system": "monolayer Bi₂Se₃ on TaS₂", "channel": "Bi₂Se₃", "contact": "TaS₂", "contact_structure": "2H", "contact_face": "(0001)", "method": "One unstrained sheet on a slab of the contact, relaxed in r²SCAN+rVV10 by our DFT code, with 0.1 eV of Gaussian smearing, from a structure that the learned potential PET-MAD had chosen and relaxed. The Fermi level and the electrostatic potential are from r²SCAN+rVV10 single points in our DFT code. The work of separation is from r²SCAN+rVV10 single points on the whole and its two parts, in our DFT code. The free sheet's HSE06 band edges, from our DFT code, with spin–orbit shifts from HSE06 runs with and without the coupling in our DFT code, are placed by the electrostatic potential at the sheet's innermost atoms. The values are the cells' weighted mean. The check against measurements used spin–orbit shifts from r²SCAN+rVV10 in VASP, and wasn't repeated with the shifts that are used here.", "check_against_measurements": {"summary": "Against published spectra of 18 monolayers on clean conductors (such as those of Bruix et al.), hole barriers were 0.20 eV off (root mean square, and 0.64 at worst), and the change from one channel to another 0.13 eV off, while three monolayer transistors' electron barriers (Xing et al. and Liu et al.) were 0.16 to 0.63 eV under the calculated ones. The change from one contact to another is much less sure: in those spectra it was 0.23 eV off, no better than predicting no change (0.20), and in devices, mostly of thicker flakes that were calculated as one sheet, it was 0.34 eV off against 0.42, a gain that rests on one laboratory's series, with only 5 of 14 large calculated changes measured at half their size or more. One more measured contact gave no result, as its relaxation didn't settle. A later comparison, with one spectrum each of MoSSe, WSSe, PtTe₂, phosphorene, arsenene and PbI₂ (such as that of Sakano et al.), was worse: their hole barriers were 0.38 eV off (0.73 for phosphorene), and a change of channel 0.41 eV, against 0.73 for predicting none. Beyond those, only the dichalcogenides of Mo and W, PtSe₂, InSe and GaSe were compared. The other properties, the metallic compounds and most of the other contacts weren't.", "properties": {"electron barrier": {"bar": "missed, with an error of 0.23 eV in a change of contact in spectra, against 0.20 for predicting no change, though it met the bar in devices and, over all the spectra, for a change of channel", "least_change_taken_as_resolved": "0.45 eV"}, "hole barrier": {"bar": "missed, with an error of 0.23 eV in a change of contact in spectra, against 0.20 for predicting no change, though it met the bar in devices and, over all the spectra, for a change of channel", "least_change_taken_as_resolved": "0.45 eV"}}, "failed": {"a barrier's change between two contacts, against spectra": "an error in a change of 0.23 eV, against a bar of 0.40 and 0.20 for predicting no change, though it beat that against devices"}}, "limits": "This is an ideal, clean and static contact to an undoped sheet, unlike a metal that is evaporated straight onto one. The free sheet's edges are moved rigidly, which leaves out the contact's screening of the gap and the mixing of their states. Barriers read from transistors can be far lower. Only pure Fe, Co and Ni have spin, and no charge density wave is looked for, though a contact's free top layer can relax into one. The sheet can shift one thin slab's work function by up to about 0.3 eV.", "definitions": "The electron barrier is the sheet's conduction edge less the Fermi level, and the hole barrier the Fermi level less its valence edge. The spacing is between the two facing planes of atoms. The work of separation parts the two without letting either relax.", "free_sheet": {"structure": "quintuple layer", "lattice_A": [4.129, 4.129], "ionisation_energy_eV": 6.283, "electron_affinity_eV": 5.511}, "values": {"electron_barrier_eV": 0.364, "hole_barrier_eV": 0.408, "work_function_of_slab_underside_eV": 6.131, "vacuum_level_change_on_adding_sheet_eV": -0.247, "rigid_work_of_separation_J_per_m2": 0.269, "spacing_between_outer_planes_A": 3.233}, "cells": [{"contact_thickness": "2 layers", "contact_strains": [0.0339, 0.0339], "area_A2": 132.91, "weight": 0.268, "values": {"electron_barrier_eV": 0.442, "hole_barrier_eV": 0.33, "work_function_of_slab_underside_eV": 6.203, "vacuum_level_change_on_adding_sheet_eV": -0.244, "rigid_work_of_separation_J_per_m2": 0.253, "spacing_between_outer_planes_A": 3.264}, "largest_force_eV_per_A": 0.038, "structure_from_learned_potential": {"cell_A": [[12.388, 0.0, 0.0], [-6.194, 10.729, 0.0], [0.0, 0.0, 33.327]], "symbols": ["Bi", "Bi", "Se", "Se", "Se", "Bi", "Bi", "Se", "Se", "Se", "Bi", "Bi", "Se", "Se", "Se", "Bi", "Bi", "Se", "Se", "Se", "Bi", "Bi", "Se", "Se", "Se", "Bi", "Bi", "Se", "Se", "Se", "Bi", "Bi", "Se", "Se", "Se", "Bi", "Bi", "Se", "Se", "Se", "Bi", "Bi", "Se", "Se", "Se", "S", "S", "S", "S", "S", "S", "S", "S", "S", "S", "S", "S", "S", "Ta", "Ta", "Ta", "Ta", "Ta", "Ta", "Ta", "Ta", "Ta", "Ta", "Ta", "Ta", "Ta", "S", "S", "S", "S", "S", "S", "S", "S", "S", "S", "S", "S", "S", "S", "S", "S", "S", "S", "S", "S", "S", "S", "S", "S", "S", "S", "Ta", "Ta", "Ta", "Ta", "Ta", "Ta", "Ta", "Ta", "Ta", "Ta", "Ta", "Ta", "Ta", "S", "S", "S", "S", "S", "S", "S", "S", "S", "S", "S", "S", "S"], "positions_A": [[6.222, 2.89, 24.77], [8.294, 4.101, 20.877], [6.234, 5.267, 22.836], [6.228, 2.921, 19.309], [8.287, 4.082, 26.325], [4.154, 6.465, 24.77], [6.221, 7.651, 20.88], [4.167, 8.856, 22.827], [4.151, 6.461, 19.306], [6.229, 7.661, 26.326], [2.088, 10.042, 24.77], [4.16, 11.238, 20.89], [2.095, 12.427, 22.825], [2.071, 10.061, 19.332], [4.16, 11.236, 26.324], [10.351, 2.89, 24.77], [12.437, 4.088, 20.88], [10.365, 5.277, 22.825], [10.384, 2.915, 19.336], [12.415, 4.087, 26.325], [8.285, 6.467, 24.769], [10.358, 7.663, 20.862], [8.293, 8.846, 22.826], [8.298, 6.474, 19.307], [10.354, 7.661, 26.327], [6.221, 10.04, 24.77], [8.304, 11.23, 20.876], [6.226, 12.431, 22.824], [6.229, 10.014, 19.335], [8.29, 11.239, 26.326], [14.481, 2.887, 24.769], [16.554, 4.087, 20.874], [14.491, 5.288, 22.834], [14.514, 2.884, 19.311], [16.548, 4.084, 26.325], [12.413, 6.465, 24.769], [14.478, 7.657, 20.876], [12.419, 8.86, 22.825], [12.432, 6.476, 19.307], [14.485, 7.659, 26.326], [10.35, 10.04, 24.769], [12.414, 11.249, 20.878], [10.345, 12.429, 22.833], [10.358, 10.045, 19.304], [12.419, 11.232, 26.326], [-0.023, 0.036, 16.095], [3.312, 0.846, 16.153], [0.915, 3.317, 16.132], [-1.453, 5.781, 16.147], [-3.826, 8.276, 16.153], [6.67, 1.646, 16.136], [4.274, 4.139, 16.171], [1.9, 6.62, 16.157], [-0.478, 9.089, 16.151], [9.983, 2.47, 16.089], [7.611, 4.95, 16.151], [5.241, 7.458, 16.143], [2.872, 9.921, 16.101], [1.425, 1.4, 14.61], [4.752, 2.216, 14.643], [2.372, 4.69, 14.643], [-0.012, 7.159, 14.637], [-2.391, 9.644, 14.638], [8.073, 3.038, 14.607], [5.702, 5.513, 14.645], [3.33, 7.978, 14.619], [0.941, 10.456, 14.615], [-0.973, 3.87, 14.607], [-3.356, 6.342, 14.636], [6.665, 8.818, 14.617], [10.47, 0.561, 14.565], [0.003, 0.008, 13.075], [3.335, 0.836, 13.113], [0.944, 3.322, 13.1], [-1.451, 5.799, 13.109], [-3.817, 8.265, 13.113], [6.645, 1.657, 13.102], [4.275, 4.137, 13.126], [1.888, 6.603, 13.115], [-0.495, 9.079, 13.112], [9.983, 2.499, 13.07], [7.6, 4.973, 13.111], [5.232, 7.43, 13.108], [2.836, 9.896, 13.078], [-0.476, 1.926, 10.039], [2.859, 2.751, 10.039], [0.476, 5.227, 10.039], [-1.906, 7.703, 10.039], [-4.288, 10.178, 10.039], [6.194, 3.576, 10.039], [3.812, 6.052, 10.039], [1.429, 8.528, 10.039], [5.241, 0.275, 10.039], [9.53, 4.402, 10.039], [7.147, 6.877, 10.039], [4.765, 9.353, 10.039], [8.577, 1.1, 10.039], [1.429, 1.376, 8.528], [4.765, 2.201, 8.528], [2.382, 4.677, 8.528], [0.0, 7.152, 8.528], [-2.382, 9.628, 8.528], [8.1, 3.026, 8.528], [5.718, 5.502, 8.528], [3.335, 7.978, 8.528], [0.953, 10.454, 8.528], [-0.953, 3.851, 8.528], [-3.335, 6.327, 8.528], [6.671, 8.803, 8.528], [10.482, 0.55, 8.528], [-0.476, 1.926, 7.0], [2.859, 2.751, 7.0], [0.476, 5.227, 7.0], [-1.906, 7.703, 7.0], [-4.288, 10.178, 7.0], [6.194, 3.576, 7.0], [3.812, 6.052, 7.0], [1.429, 8.528, 7.0], [5.241, 0.275, 7.0], [9.53, 4.402, 7.0], [7.147, 6.877, 7.0], [4.765, 9.353, 7.0], [8.577, 1.1, 7.0]]}, "structure_after_dft": {"cell_A": [[12.388, 0.0, 0.0], [-6.194, 10.729, 0.0], [0.0, 0.0, 33.327]], "symbols": ["Bi", "Bi", "Se", "Se", "Se", "Bi", "Bi", "Se", "Se", "Se", "Bi", "Bi", "Se", "Se", "Se", "Bi", "Bi", "Se", "Se", "Se", "Bi", "Bi", "Se", "Se", "Se", "Bi", "Bi", "Se", "Se", "Se", "Bi", "Bi", "Se", "Se", "Se", "Bi", "Bi", "Se", "Se", "Se", "Bi", "Bi", "Se", "Se", "Se", "S", "S", "S", "S", "S", "S", "S", "S", "S", "S", "S", "S", "S", "Ta", "Ta", "Ta", "Ta", "Ta", "Ta", "Ta", "Ta", "Ta", "Ta", "Ta", "Ta", "Ta", "S", "S", "S", "S", "S", "S", "S", "S", "S", "S", "S", "S", "S", "S", "S", "S", "S", "S", "S", "S", "S", "S", "S", "S", "S", "S", "Ta", "Ta", "Ta", "Ta", "Ta", "Ta", "Ta", "Ta", "Ta", "Ta", "Ta", "Ta", "Ta", "S", "S", "S", "S", "S", "S", "S", "S", "S", "S", "S", "S", "S"], "positions_A": [[6.225, 2.892, 24.797], [8.291, 4.096, 20.906], [6.231, 5.268, 22.861], [6.224, 2.911, 19.346], [8.292, 4.081, 26.351], [4.162, 6.468, 24.798], [6.223, 7.651, 20.906], [4.164, 8.852, 22.848], [4.148, 6.46, 19.342], [6.232, 7.664, 26.352], [2.094, 10.045, 24.793], [4.159, 11.235, 20.924], [2.093, 12.429, 22.846], [2.078, 10.056, 19.362], [4.163, 11.237, 26.348], [10.356, 2.894, 24.793], [12.431, 4.089, 20.909], [10.364, 5.277, 22.847], [10.374, 2.904, 19.369], [12.416, 4.088, 26.351], [8.292, 6.468, 24.795], [10.355, 7.662, 20.894], [8.29, 8.844, 22.847], [8.293, 6.471, 19.338], [10.356, 7.662, 26.353], [6.226, 10.043, 24.794], [8.298, 11.229, 20.905], [6.227, 12.43, 22.845], [6.22, 10.023, 19.364], [8.289, 11.239, 26.351], [14.485, 2.893, 24.796], [16.551, 4.085, 20.905], [14.49, 5.287, 22.86], [14.503, 2.882, 19.348], [16.55, 4.085, 26.354], [12.42, 6.471, 24.795], [14.476, 7.656, 20.903], [12.417, 8.859, 22.847], [12.425, 6.471, 19.338], [14.488, 7.663, 26.352], [10.354, 10.044, 24.795], [12.412, 11.241, 20.904], [10.345, 12.428, 22.858], [10.354, 10.041, 19.336], [12.42, 11.232, 26.352], [0.018, 0.038, 16.041], [3.348, 0.831, 16.098], [0.92, 3.322, 16.076], [-1.452, 5.77, 16.092], [-3.807, 8.271, 16.101], [6.678, 1.611, 16.078], [4.288, 4.125, 16.149], [1.9, 6.592, 16.107], [-0.463, 9.066, 16.101], [9.972, 2.461, 16.029], [7.614, 4.952, 16.101], [5.27, 7.442, 16.093], [2.893, 9.877, 16.046], [1.474, 1.418, 14.554], [4.753, 2.263, 14.581], [2.441, 4.669, 14.581], [0.015, 7.147, 14.58], [-2.382, 9.633, 14.581], [8.042, 3.052, 14.55], [5.678, 5.465, 14.583], [3.351, 7.915, 14.562], [0.954, 10.443, 14.558], [-0.954, 3.86, 14.549], [-3.351, 6.319, 14.578], [6.67, 8.789, 14.561], [10.486, 0.541, 14.528], [0.032, 0.017, 13.034], [3.369, 0.82, 13.055], [0.946, 3.326, 13.043], [-1.451, 5.792, 13.054], [-3.796, 8.266, 13.059], [6.66, 1.622, 13.048], [4.29, 4.127, 13.027], [1.886, 6.582, 13.053], [-0.478, 9.058, 13.057], [9.978, 2.48, 13.029], [7.609, 4.979, 13.046], [5.263, 7.424, 13.047], [2.867, 9.866, 13.034], [-0.476, 1.926, 10.065], [2.859, 2.751, 10.065], [0.476, 5.227, 10.065], [-1.906, 7.703, 10.065], [-4.288, 10.178, 10.065], [6.194, 3.576, 10.065], [3.812, 6.052, 10.065], [1.429, 8.528, 10.065], [5.241, 0.275, 10.065], [9.53, 4.402, 10.065], [7.147, 6.877, 10.065], [4.765, 9.353, 10.065], [8.577, 1.1, 10.065], [1.429, 1.376, 8.55], [4.765, 2.201, 8.55], [2.382, 4.677, 8.55], [0.0, 7.152, 8.55], [-2.382, 9.628, 8.55], [8.1, 3.026, 8.55], [5.718, 5.502, 8.55], [3.335, 7.978, 8.55], [0.953, 10.454, 8.55], [-0.953, 3.851, 8.55], [-3.335, 6.327, 8.55], [6.671, 8.803, 8.55], [10.482, 0.55, 8.55], [-0.476, 1.926, 7.026], [2.859, 2.751, 7.026], [0.476, 5.227, 7.026], [-1.906, 7.703, 7.026], [-4.288, 10.178, 7.026], [6.194, 3.576, 7.026], [3.812, 6.052, 7.026], [1.429, 8.528, 7.026], [5.241, 0.275, 7.026], [9.53, 4.402, 7.026], [7.147, 6.877, 7.026], [4.765, 9.353, 7.026], [8.577, 1.1, 7.026]]}}, {"contact_thickness": "2 layers", "contact_strains": [-0.0124, -0.0124], "area_A2": 177.22, "weight": 0.732, "values": {"electron_barrier_eV": 0.335, "hole_barrier_eV": 0.436, "work_function_of_slab_underside_eV": 6.105, "vacuum_level_change_on_adding_sheet_eV": -0.248, "rigid_work_of_separation_J_per_m2": 0.275, "spacing_between_outer_planes_A": 3.221}, "largest_force_eV_per_A": 0.031, "structure_from_learned_potential": {"cell_A": [[0.0, 14.305, 0.0], [-12.388, -7.152, 0.0], [0.0, 0.0, 33.663]], "symbols": ["Bi", "Bi", "Se", "Se", "Se", "Bi", "Bi", "Se", "Se", "Se", "Bi", "Bi", "Se", "Se", "Se", "Bi", "Bi", "Se", "Se", "Se", "Bi", "Bi", "Se", "Se", "Se", "Bi", "Bi", "Se", "Se", "Se", "Bi", "Bi", "Se", "Se", "Se", "Bi", "Bi", "Se", "Se", "Se", "Bi", "Bi", "Se", "Se", "Se", "Bi", "Bi", "Se", "Se", "Se", "Bi", "Bi", "Se", "Se", "Se", "Bi", "Bi", "Se", "Se", "Se", "S", "S", "S", "S", "S", "S", "S", "S", "S", "S", "S", "S", "S", "S", "S", "S", "S", "S", "S", "Ta", "Ta", "Ta", "Ta", "Ta", "Ta", "Ta", "Ta", "Ta", "Ta", "Ta", "Ta", "Ta", "Ta", "Ta", "Ta", "Ta", "Ta", "Ta", "S", "S", "S", "S", "S", "S", "S", "S", "S", "S", "S", "S", "S", "S", "S", "S", "S", "S", "S", "S", "S", "S", "S", "S", "S", "S", "S", "S", "S", "S", "S", "S", "S", "S", "S", "S", "S", "S", "Ta", "Ta", "Ta", "Ta", "Ta", "Ta", "Ta", "Ta", "Ta", "Ta", "Ta", "Ta", "Ta", "Ta", "Ta", "Ta", "Ta", "Ta", "Ta", "S", "S", "S", "S", "S", "S", "S", "S", "S", "S", "S", "S", "S", "S", "S", "S", "S", "S", "S"], "positions_A": [[-12.498, 5.602, 25.106], [-10.423, 6.796, 21.216], [-12.496, 7.993, 23.167], [-12.481, 5.606, 19.649], [-10.428, 6.797, 26.663], [-8.371, 5.6, 25.106], [-6.303, 6.806, 21.21], [-8.361, 7.99, 23.17], [-8.374, 5.613, 19.65], [-6.294, 6.799, 26.66], [-10.435, 9.175, 25.104], [-8.356, 10.375, 21.216], [-10.433, 11.563, 23.155], [-10.407, 9.163, 19.651], [-8.362, 10.371, 26.659], [-12.501, 12.754, 25.099], [-10.42, 13.951, 21.211], [-12.493, 15.137, 23.161], [-12.464, 12.76, 19.653], [-10.432, 13.941, 26.658], [-6.305, 9.176, 25.105], [-4.233, 10.384, 21.215], [-6.296, 11.566, 23.16], [-6.294, 9.203, 19.65], [-4.233, 10.377, 26.659], [-8.372, 12.754, 25.104], [-6.303, 13.947, 21.214], [-8.363, 15.142, 23.165], [-8.35, 12.752, 19.648], [-6.306, 13.948, 26.657], [-10.436, 16.331, 25.105], [-8.37, 17.527, 21.213], [-10.427, 18.718, 23.183], [-10.418, 16.347, 19.649], [-8.367, 17.523, 26.662], [-2.174, 9.179, 25.103], [-0.1, 10.384, 21.212], [-2.167, 11.565, 23.171], [-2.15, 9.216, 19.65], [-0.107, 10.373, 26.662], [-4.239, 12.754, 25.104], [-2.17, 13.946, 21.213], [-4.234, 15.149, 23.156], [-4.236, 12.758, 19.65], [-2.176, 13.954, 26.66], [-6.308, 16.331, 25.103], [-4.242, 17.522, 21.201], [-6.294, 18.722, 23.161], [-6.326, 16.332, 19.65], [-4.24, 17.527, 26.657], [-2.176, 16.33, 25.1], [-0.096, 17.521, 21.203], [-2.17, 18.72, 23.145], [-2.173, 16.31, 19.651], [-0.108, 17.523, 26.657], [-4.241, 19.906, 25.1], [-2.166, 21.114, 21.202], [-4.227, 22.291, 23.155], [-4.246, 19.93, 19.656], [-2.169, 21.101, 26.656], [-11.138, -4.096, 16.43], [-7.854, -3.745, 16.493], [-9.826, -1.102, 16.46], [-11.771, 1.507, 16.454], [-6.524, -0.72, 16.492], [-8.478, 1.912, 16.484], [-10.444, 4.537, 16.498], [-3.261, -0.332, 16.464], [-5.192, 2.306, 16.414], [-7.155, 4.911, 16.444], [-9.149, 7.551, 16.488], [-0.026, 0.044, 16.464], [-1.973, 2.69, 16.363], [-3.906, 5.278, 16.345], [-5.87, 7.894, 16.443], [-0.699, 5.662, 16.357], [-2.628, 8.256, 16.41], [-4.574, 10.916, 16.488], [-1.321, 11.298, 16.489], [-9.577, -2.99, 14.9], [-6.32, -2.617, 14.937], [-8.275, 0.017, 14.924], [-10.233, 2.652, 14.922], [-5.014, 0.391, 14.895], [-6.972, 3.023, 14.884], [-8.927, 5.663, 14.919], [-1.752, 0.77, 14.863], [-3.711, 3.401, 14.784], [-5.673, 6.04, 14.836], [-7.624, 8.677, 14.918], [-10.878, -6.001, 14.9], [-0.446, 3.786, 14.797], [-2.412, 6.422, 14.778], [-4.369, 9.054, 14.882], [-11.535, -0.354, 14.853], [-1.11, 9.433, 14.889], [-3.062, 12.065, 14.926], [-12.188, 5.29, 14.928], [-11.063, -4.138, 13.297], [-7.829, -3.745, 13.352], [-9.775, -1.112, 13.326], [-11.748, 1.548, 13.321], [-6.546, -0.748, 13.353], [-8.508, 1.889, 13.345], [-10.454, 4.534, 13.359], [-3.285, -0.378, 13.328], [-5.264, 2.246, 13.284], [-7.218, 4.901, 13.312], [-9.138, 7.541, 13.347], [0.0, 0.001, 13.331], [-1.964, 2.626, 13.242], [-3.952, 5.293, 13.224], [-5.902, 7.945, 13.31], [-0.647, 5.678, 13.236], [-2.632, 8.342, 13.279], [-4.589, 10.954, 13.349], [-1.323, 11.329, 13.349], [-11.302, -2.259, 10.138], [-8.042, -1.882, 10.138], [-9.998, 0.753, 10.138], [-11.954, 3.388, 10.138], [-6.738, 1.129, 10.138], [-8.694, 3.764, 10.138], [-10.65, 6.4, 10.138], [-3.477, 1.506, 10.138], [-5.434, 4.141, 10.138], [-7.39, 6.776, 10.138], [-9.346, -4.894, 10.138], [-0.217, 1.882, 10.138], [-2.173, 4.517, 10.138], [-4.13, 7.152, 10.138], [-6.086, 9.788, 10.138], [-0.869, 7.529, 10.138], [-2.825, 10.164, 10.138], [-4.782, -1.506, 10.138], [-1.521, 13.176, 10.138], [-9.563, -3.012, 8.575], [-6.303, -2.635, 8.575], [-8.259, 0.0, 8.575], [-10.215, 2.635, 8.575], [-4.999, 0.376, 8.575], [-6.955, 3.012, 8.575], [-8.911, 5.647, 8.575], [-1.739, 0.753, 8.575], [-3.695, 3.388, 8.575], [-5.651, 6.023, 8.575], [-7.607, 8.658, 8.575], [-10.867, -6.023, 8.575], [-0.435, 3.764, 8.575], [-2.391, 6.4, 8.575], [-4.347, 9.035, 8.575], [-11.519, -0.376, 8.575], [-1.087, 9.411, 8.575], [-3.043, 12.046, 8.575], [-12.171, 5.27, 8.575], [-11.302, -2.259, 7.0], [-8.042, -1.882, 7.0], [-9.998, 0.753, 7.0], [-11.954, 3.388, 7.0], [-6.738, 1.129, 7.0], [-8.694, 3.764, 7.0], [-10.65, 6.4, 7.0], [-3.477, 1.506, 7.0], [-5.434, 4.141, 7.0], [-7.39, 6.776, 7.0], [-9.346, -4.894, 7.0], [-0.217, 1.882, 7.0], [-2.173, 4.517, 7.0], [-4.13, 7.152, 7.0], [-6.086, 9.788, 7.0], [-0.869, 7.529, 7.0], [-2.825, 10.164, 7.0], [-4.782, -1.506, 7.0], [-1.521, 13.176, 7.0]]}, "structure_after_dft": {"cell_A": [[0.0, 14.305, 0.0], [-12.388, -7.152, 0.0], [0.0, 0.0, 33.663]], "symbols": ["Bi", "Bi", "Se", "Se", "Se", "Bi", "Bi", "Se", "Se", "Se", "Bi", "Bi", "Se", "Se", "Se", "Bi", "Bi", "Se", "Se", "Se", "Bi", "Bi", "Se", "Se", "Se", "Bi", "Bi", "Se", "Se", "Se", "Bi", "Bi", "Se", "Se", "Se", "Bi", "Bi", "Se", "Se", "Se", "Bi", "Bi", "Se", "Se", "Se", "Bi", "Bi", "Se", "Se", "Se", "Bi", "Bi", "Se", "Se", "Se", "Bi", "Bi", "Se", "Se", "Se", "S", "S", "S", "S", "S", "S", "S", "S", "S", "S", "S", "S", "S", "S", "S", "S", "S", "S", "S", "Ta", "Ta", "Ta", "Ta", "Ta", "Ta", "Ta", "Ta", "Ta", "Ta", "Ta", "Ta", "Ta", "Ta", "Ta", "Ta", "Ta", "Ta", "Ta", "S", "S", "S", "S", "S", "S", "S", "S", "S", "S", "S", "S", "S", "S", "S", "S", "S", "S", "S", "S", "S", "S", "S", "S", "S", "S", "S", "S", "S", "S", "S", "S", "S", "S", "S", "S", "S", "S", "Ta", "Ta", "Ta", "Ta", "Ta", "Ta", "Ta", "Ta", "Ta", "Ta", "Ta", "Ta", "Ta", "Ta", "Ta", "Ta", "Ta", "Ta", "Ta", "S", "S", "S", "S", "S", "S", "S", "S", "S", "S", "S", "S", "S", "S", "S", "S", "S", "S", "S"], "positions_A": [[-12.493, 5.604, 25.046], [-10.427, 6.792, 21.156], [-12.499, 7.987, 23.104], [-12.489, 5.601, 19.595], [-10.428, 6.799, 26.604], [-8.366, 5.607, 25.046], [-6.304, 6.804, 21.155], [-8.366, 7.992, 23.108], [-8.374, 5.607, 19.596], [-6.292, 6.8, 26.601], [-10.43, 9.179, 25.043], [-8.357, 10.372, 21.151], [-10.43, 11.563, 23.094], [-10.417, 9.162, 19.601], [-8.362, 10.372, 26.598], [-12.492, 12.757, 25.043], [-10.421, 13.949, 21.154], [-12.488, 15.138, 23.1], [-12.477, 12.753, 19.611], [-10.43, 13.943, 26.6], [-6.3, 9.181, 25.043], [-4.236, 10.383, 21.152], [-6.299, 11.566, 23.098], [-6.295, 9.193, 19.591], [-4.232, 10.376, 26.598], [-8.364, 12.758, 25.043], [-6.305, 13.945, 21.15], [-8.362, 15.144, 23.105], [-8.357, 12.749, 19.589], [-6.302, 13.951, 26.598], [-10.427, 16.335, 25.046], [-8.372, 17.526, 21.156], [-10.428, 18.719, 23.122], [-10.424, 16.34, 19.597], [-8.363, 17.525, 26.603], [-2.167, 9.182, 25.043], [-0.1, 10.382, 21.159], [-2.169, 11.563, 23.108], [-2.155, 9.205, 19.606], [-0.106, 10.372, 26.603], [-4.234, 12.758, 25.043], [-2.173, 13.944, 21.153], [-4.236, 15.144, 23.094], [-4.242, 12.759, 19.589], [-2.175, 13.955, 26.601], [-6.301, 16.336, 25.042], [-4.244, 17.523, 21.163], [-6.298, 18.725, 23.1], [-6.323, 16.332, 19.602], [-4.235, 17.53, 26.599], [-2.171, 16.332, 25.043], [-0.099, 17.518, 21.162], [-2.17, 18.718, 23.083], [-2.178, 16.318, 19.609], [-0.108, 17.525, 26.599], [-4.235, 19.912, 25.043], [-2.166, 21.11, 21.165], [-4.232, 22.295, 23.092], [-4.242, 19.923, 19.612], [-2.167, 21.1, 26.599], [-11.105, -4.128, 16.401], [-7.826, -3.774, 16.402], [-9.787, -1.142, 16.376], [-11.766, 1.494, 16.377], [-6.516, -0.755, 16.406], [-8.46, 1.893, 16.432], [-10.427, 4.513, 16.386], [-3.251, -0.373, 16.382], [-5.185, 2.266, 16.387], [-7.136, 4.861, 16.389], [-9.143, 7.521, 16.421], [0.012, 0.024, 16.39], [-1.946, 2.664, 16.295], [-3.885, 5.247, 16.272], [-5.84, 7.886, 16.372], [-0.676, 5.633, 16.286], [-2.61, 8.239, 16.381], [-4.549, 10.898, 16.419], [-1.292, 11.266, 16.424], [-9.583, -3.053, 14.823], [-6.277, -2.649, 14.86], [-8.27, 0.043, 14.843], [-10.192, 2.579, 14.846], [-5.004, 0.395, 14.824], [-6.93, 2.971, 14.817], [-8.85, 5.665, 14.846], [-1.738, 0.73, 14.796], [-3.726, 3.33, 14.741], [-5.684, 6.026, 14.78], [-7.619, 8.611, 14.84], [-10.855, -5.982, 14.824], [-0.369, 3.746, 14.747], [-2.396, 6.449, 14.732], [-4.31, 9.042, 14.814], [-11.493, -0.368, 14.786], [-1.132, 9.395, 14.813], [-3.007, 12.024, 14.842], [-12.215, 5.279, 14.85], [-11.046, -4.158, 13.194], [-7.8, -3.772, 13.294], [-9.746, -1.146, 13.264], [-11.745, 1.531, 13.256], [-6.529, -0.777, 13.293], [-8.478, 1.881, 13.249], [-10.43, 4.515, 13.325], [-3.27, -0.402, 13.265], [-5.238, 2.224, 13.197], [-7.184, 4.854, 13.244], [-9.13, 7.512, 13.264], [0.034, -0.008, 13.264], [-1.94, 2.624, 13.208], [-3.916, 5.258, 13.206], [-5.863, 7.924, 13.254], [-0.641, 5.646, 13.204], [-2.615, 8.308, 13.186], [-4.564, 10.929, 13.271], [-1.29, 11.295, 13.257], [-11.302, -2.259, 10.271], [-8.042, -1.882, 10.271], [-9.998, 0.753, 10.271], [-11.954, 3.388, 10.271], [-6.738, 1.129, 10.271], [-8.694, 3.764, 10.271], [-10.65, 6.4, 10.271], [-3.477, 1.506, 10.271], [-5.434, 4.141, 10.271], [-7.39, 6.776, 10.271], [-9.346, -4.894, 10.271], [-0.217, 1.882, 10.271], [-2.173, 4.517, 10.271], [-4.13, 7.152, 10.271], [-6.086, 9.788, 10.271], [-0.869, 7.529, 10.271], [-2.825, 10.164, 10.271], [-4.782, -1.506, 10.271], [-1.521, 13.176, 10.271], [-9.563, -3.012, 8.71], [-6.303, -2.635, 8.71], [-8.259, 0.0, 8.71], [-10.215, 2.635, 8.71], [-4.999, 0.376, 8.71], [-6.955, 3.012, 8.71], [-8.911, 5.647, 8.71], [-1.739, 0.753, 8.71], [-3.695, 3.388, 8.71], [-5.651, 6.023, 8.71], [-7.607, 8.658, 8.71], [-10.867, -6.023, 8.71], [-0.435, 3.764, 8.71], [-2.391, 6.4, 8.71], [-4.347, 9.035, 8.71], [-11.519, -0.376, 8.71], [-1.087, 9.411, 8.71], [-3.043, 12.046, 8.71], [-12.171, 5.27, 8.71], [-11.302, -2.259, 7.139], [-8.042, -1.882, 7.139], [-9.998, 0.753, 7.139], [-11.954, 3.388, 7.139], [-6.738, 1.129, 7.139], [-8.694, 3.764, 7.139], [-10.65, 6.4, 7.139], [-3.477, 1.506, 7.139], [-5.434, 4.141, 7.139], [-7.39, 6.776, 7.139], [-9.346, -4.894, 7.139], [-0.217, 1.882, 7.139], [-2.173, 4.517, 7.139], [-4.13, 7.152, 7.139], [-6.086, 9.788, 7.139], [-0.869, 7.529, 7.139], [-2.825, 10.164, 7.139], [-4.782, -1.506, 7.139], [-1.521, 13.176, 7.139]]}}], "notes_on_the_results": {"notes": ["in the first cell, the contact's top layer has distorted, by up to 0.07 Å, as in a charge density wave that fits this cell or by the sheet's pull, while the slab's bottom was held flat, so the barriers and the step in the vacuum level include any change that this makes in the contact", "in the second cell, the contact's top layer has distorted, by up to 0.11 Å, as in a charge density wave that fits this cell or by the sheet's pull, while the slab's bottom was held flat, so the barriers and the step in the vacuum level include any change that this makes in the contact"]}, "run_times": ["starting structure from the learned potential PET-MAD, 2 runs (123 to 174 atoms): 31 to 48 s each on 16 vCPUs (Intel Xeon).", "r²SCAN+rVV10 relaxation in our DFT code, 2 runs (123 to 174 atoms): 820 to 4,429 s each on 60 vCPUs (AMD EPYC).", "r²SCAN+rVV10 single point in our DFT code, 2 runs (123 to 174 atoms): 268 to 429 s each on 60 vCPUs (AMD EPYC).", "r²SCAN+rVV10 single points on the whole and its two parts in our DFT code, 2 runs (123 to 174 atoms): 333 to 559 s each on 60 vCPUs (Intel Xeon).", "HSE06 run on the free sheet of Bi₂Se₃ for its spin–orbit shifts, without the coupling, started from r²SCAN, in our DFT code (5 atoms): 58 s on 16 vCPUs (Intel Xeon).", "HSE06 run on the free sheet of Bi₂Se₃ for its spin–orbit shifts, with the coupling, started from r²SCAN, in our DFT code (5 atoms): 725 s on 16 vCPUs (Intel Xeon)."]}